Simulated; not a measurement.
{"formula": "ZrIrPdZn", "space_group": "I-4m2", "property": "optical response and colour of a metal", "method": {"name": "r²SCAN", "program": "dft", "known_error": "In our tests on 21 metals, its reflectance near 633 nm missed the measured one by 4 percentage points in the median, but by 19 to 28 in copper, TiN and AuAl₂, and in an earlier test by 38 in VN."}, "notes": ["The spectrum is that of independent particles, without local fields or spin–orbit coupling. The free electrons' damping isn't calculated, but taken as 0.1 eV. The transitions between bands are smeared by 0.1 eV, and their lifetimes, which would smooth peaks and dips, are left out.", "A reflectance is a flat surface's at normal incidence, and the colour is that of its mirror reflection in daylight. They and ε are means over polarisations. The film is free-standing and has that mean ε, and the sunlight is AM1.5G. The sphere is far smaller than the wavelength, and a value for a range is a mean over photon energy. The dip is the lowest clear local minimum from 390 to 750 nm, and its place is only rough.", "The lowest plasmon is taken as the first energy at which ε₁ rises through zero with an ε₂ under 2, or under 5 if that zero is sharp. The strongest peak of energy loss can lie far higher. Over 8 eV ε₁ often grazes zero, so the plasmon can be many eV wide, and another zero could have counted. Its energy hasn't been tested against measurement."], "structure": {"cell": {"a": 4.175, "c": 7.272}, "sites": [["Zr", "2a", 0, 0, 0], ["Ir", "2c", 0, 0.5, 0.25], ["Pd", "2d", 0, 0.5, 0.75], ["Zn", "2b", 0, 0, 0.5]], "relaxed_in": "r²SCAN", "starting_structure": "a calculated one from the Alexandria database"}, "values": {"unscreened_plasma_energy_of_free_electrons_eV": 4.82, "least_unscreened_plasma_energy_over_polarisations_eV": 2.57, "polarisation_of_plasmon_and_onset": "along c", "lowest_plasmon_eV": 14.32, "interband_onset_eV": null, "reflectance_percent": {"450 nm": 54, "550 nm": 50, "633 nm": 52, "650 nm": 52}, "permittivity_at_633_nm": {"ε1": 5.8, "ε2": 22}, "dip_in_reflectance": {"wavelength_nm": 530, "reflectance_percent": 50}, "interband_ε2": {"0.5 eV": 26, "0.75 eV": 20, "1 eV": 35, "1.25 eV": 27, "1.5 eV": 23, "2 eV": 22, "3 eV": 14, "5 eV": 11}, "colour_CIELAB": {"L*": 77, "a*": 2, "b*": -2, "C*": 2}, "sunlight_absorbed_by_an_opaque_piece_percent": 42, "daylight_through_a_10_nm_film_percent": 21, "width_of_hyperbolic_range_eV": 0.1, "absorption_of_a_small_sphere_in_water_um2_per_um3": {"400 to 700 nm": 13, "700 to 1350 nm": 4.7}, "mean_interband_ε2_from_800_to_2500_nm": 26}, "ground_state": {"method": "r²SCAN", "program": "dft", "energy_above_hull_meV_per_atom": 50, "magnetic_order": "none"}, "notes_on_the_results": {"notes": ["The free electrons' plasma energy is 4.82 eV (2.6 across c and 7.5 along c). The plasmon is given for light polarised along c, where the crystal conducts best. That polarisation's ε₁ first rises through zero at 1.98 eV, but with an ε₂ of 11 that is too damped to count as a plasmon. The lowest zero that is sharp, or has little loss, is the plasmon at 14.32 eV.", "Up to 8 eV, the mean ε₂ of the transitions between bands has local peaks of 29 at 0.4 eV and 36 at 1.1 eV. For light polarised along c, the ε₂ of the transitions between bands is already over 1 at 0.3 eV, the lowest energy that is looked at, so no onset is given. A clear window, in which it stays under 1 just above the plasmon, is looked for only where the plasmon lies under 5 eV.", "At 633 nm, by axis, ε is 8.8 + 28i across c and −0.21 + 11i along c. Depending on the polarisation, it reflects 55% across c and 45% along c, a contrast of 10 points.", "The absorption of a small sphere of it in water has no strong, clear peak between 0.5 and 5 eV, but rises to 42 μm² per μm³ by 5 eV. The sphere's plasmon needs ε₁ near −3.5 and a small ε₂.", "From 0.72 eV to 0.82 eV the crystal is hyperbolic: ε₁ is negative for one polarisation and positive for another, and in both larger in size than ε₂. The loss matters least at 0.76 eV, where ε is 30 + 29i across c and −73 + 20i along c. Its lower end is set by the positive ε₁, and just beyond it ε is 27 + 28i across c. Its upper end is set by the positive ε₁, and just beyond it ε is 31 + 31i across c."]}, "run_times": {"this_property": ["r²SCAN single point with independent-particle optics (4 atoms, 972 k-points, 486-point k-mesh for the optics, 65 bands, k·p interpolation between the k-points): 36 s on 4 vCPUs (AMD EPYC)."]}}